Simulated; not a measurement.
{"series": "Capture at the levels of Cu_Ga in zinc-blende GaAs", "what_changes": "the charge", "about": "These values are gathered from the members' own records, and the series may have further members that aren't given here. A pair of members is compared in the methods that have both. The methods disagree on it if two put it in opposite orders, each by more than any stated margin, and it's otherwise too close to tell if one is within that margin. Signs are counted likewise. A percentage is null where the mean size is within the margin. Agreement between methods doesn't show that they're right.", "quantities": [{"quantity": "the level above the valence band, in eV", "methods_and_checks": ["DFT, in supercells of 120 to 224 sites, with the screened hybrid HSE06, r²SCAN with 1/ε∞ of exact exchange (DD-r²SCAN), the middle-range hybrid HISS and plain r²SCAN. Each has its own band edges and its own curves, along the line between the two charges' minima. A small v is a vacancy. HSE06's levels passed their lab check, missing 55 measured ones, mostly in Si, Ge and GaN, by 0.13 eV on average (10% of the gap), while HISS's and r²SCAN's failed it. HSE06's differences within a host missed by 0.14 eV, nearly their own mean size, its only three in oxides were about 0.4 eV too shallow, and no gate oxide or silicon nitride was checked."], "members": [{"member": "(0/-1)", "HSE06": 0.2, "DD-r²SCAN": 0.27, "HISS": 0.24, "r²SCAN": 0.18}, {"member": "(-1/-2)", "DD-r²SCAN": 0.58, "HISS": 0.59, "r²SCAN": 0.45}]}, {"quantity": "the mean of the two charges' relaxation energies, in eV", "methods_and_checks": ["DFT, in supercells of 120 to 224 sites, with the screened hybrid HSE06, r²SCAN with 1/ε∞ of exact exchange (DD-r²SCAN), the middle-range hybrid HISS and plain r²SCAN. Each has its own band edges and its own curves, along the line between the two charges' minima. A small v is a vacancy. These missed their lab check: 20 in HSE06, mostly in GaN, were too large by 0.17 eV on average (53% of their mean), as an offset and not a factor, though changes within a host were good to 28%."], "members": [{"member": "(0/-1)"}, {"member": "(-1/-2)"}]}, {"quantity": "the classical barrier to capturing an electron, in eV, where the level is in the gap and the curves give one under 2.5", "methods_and_checks": ["DFT, in supercells of 120 to 224 sites, with the screened hybrid HSE06, r²SCAN with 1/ε∞ of exact exchange (DD-r²SCAN), the middle-range hybrid HISS and plain r²SCAN. Each has its own band edges and its own curves, along the line between the two charges' minima. A small v is a vacancy. These missed their lab check: half of 16 in HSE06 were 0.12 to 2.3 eV where the measured activation energy is under 0.09, so a high one doesn't show that the real capture is slow."], "members": [{"member": "(0/-1)", "note": "HSE06's is over 2.5. r²SCAN's rests on an extended curve."}, {"member": "(-1/-2)"}]}, {"quantity": "the classical barrier to capturing a hole, in eV, where the level is in the gap and the curves give one under 2.5", "methods_and_checks": ["DFT, in supercells of 120 to 224 sites, with the screened hybrid HSE06, r²SCAN with 1/ε∞ of exact exchange (DD-r²SCAN), the middle-range hybrid HISS and plain r²SCAN. Each has its own band edges and its own curves, along the line between the two charges' minima. A small v is a vacancy. These missed their lab check: half of 16 in HSE06 were 0.12 to 2.3 eV where the measured activation energy is under 0.09, so a high one doesn't show that the real capture is slow."], "members": [{"member": "(0/-1)", "note": "HSE06's, DD-r²SCAN's, HISS's and r²SCAN's rest on an extended curve.", "HSE06": 0.08}, {"member": "(-1/-2)", "note": "HSE06's, DD-r²SCAN's, HISS's and r²SCAN's rest on an extended curve."}]}]}